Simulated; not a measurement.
{"formula": "C8H20I4N2O2Pb", "space_group": "C2/c", "property": "refractive index and optical absorption", "method": {"name": "r²SCAN+rVV10 by independent particles, moved to HSE06's gap, without excitons, local fields, phonons or spin–orbit coupling", "program": "dft", "known_error": "In our tests on 54 crystals with direct gaps over 1.2 eV, it missed the refractive index measured below the gap by 3% on average, while Abbe numbers were about a quarter too high, and absorption near the edge was often only half the measured."}, "notes": ["Local fields would lower the index and the absorption most for light polarised perpendicular to its layers. In our tests on four layered semiconductors, that index less the one within the layers was 0.2 to 0.6 too high, so a large birefringence may be half the real one, and a small one many times too small or of the wrong sign. If p, d or f levels of Pb and I form a band edge, spin–orbit coupling mixes them, which can shrink the spread between polarisations.", "The onsets share the error of HSE06's gap. In our tests on ten halides of Tl or Pb, HSE06 without spin–orbit coupling missed the measured gap by 0.3 eV on average, either way.", "If this is a halide perovskite, its gap with the coupling is far too narrow: in our tests by 0.5 eV with germanium, and in static cubic cells by 1.1 to 2.1 with tin and 1.5 with lead.", "Coordinates of k are in the reciprocal axes of the conventional cell.", "The remaining notes are on the crystal's structure and ground state.", "The gap in r²SCAN+rVV10 is typically 20 to 30% too narrow, by our tests.", "With spin–orbit coupling a gap in r²SCAN+rVV10 is usually too narrow, so it needn't be nearer the real one than the gap without."], "caution": "Some of these results are doubtful; see the notes after them.", "values": {"refractive_index_at_long_wavelengths": 2.01, "electronic_permittivity": 4.03, "refractive_index_at_589_nm": 2.18, "refractive_index_at_589_nm_by_polarisation": {"perpendicular to the ab plane": 2.02, "along b": 2.24, "along a": 2.29}, "birefringence_at_long_wavelengths": 0.124, "birefringence_at_589_nm": 0.27, "abbe_number": null, "onset_of_direct_absorption_at_1_per_μm_eV": 2.49, "onset_above_band_gap_eV": 0.01, "onset_of_direct_absorption_at_10_per_μm_eV": 2.91, "direct_absorption_at_589_nm_per_μm": 0, "efficiency_of_an_ideal_solar_cell_0.5_μm_thick_by_direct_absorption_percent": 12.6}, "structure": {"cell": {"a": 9.364, "b": 8.667, "c": 23.023, "beta": 94.58}, "sites": [["N", "8f", 0.0821, 0.2147, 0.1111], ["H", "8f", 0.007, 0.0988, 0.183], ["H", "8f", 0.0395, 0.318, 0.1243], ["H", "8f", 0.0662, 0.0223, 0.6273], ["H", "8f", 0.0848, 0.1775, 0.5246], ["H", "8f", 0.1194, 0.3177, 0.0309], ["H", "8f", 0.1386, 0.1133, 0.0335], ["H", "8f", 0.1422, 0.2964, 0.4681], ["H", "8f", 0.1884, 0.2117, 0.127], ["H", "8f", 0.1984, 0.0269, 0.8763], ["H", "8f", 0.2064, 0.1768, 0.3813], ["Pb", "4e", 0, 0.6085, 0.25], ["C", "8f", 0.0057, 0.0817, 0.136], ["C", "8f", 0.0737, 0.2104, 0.046], ["C", "8f", 0.081, 0.1924, 0.4775], ["C", "8f", 0.1451, 0.0743, 0.3924], ["O", "8f", 0.1448, 0.06, 0.4539], ["I", "8f", 0.0537, 0.3962, 0.8896], ["I", "8f", 0.2372, 0.3427, 0.2514]], "relaxed_in": "r²SCAN+rVV10", "starting_structure": "a measured one from the Crystallography Open Database"}, "ground_state": {"method": "r²SCAN+rVV10", "program": "dft", "energy_above_hull_meV_per_atom": 132, "magnetic_order": "none"}, "notes_on_the_results": {"notes": ["Every transition is moved up by 0.25 eV, which makes the least direct gap 2.49 eV, as in HSE06. That is also its band gap.", "The transition across r²SCAN+rVV10's least direct gap, at the zone-boundary point k = (1, 0, 0), is allowed: its Kane energy 2|p|²/m is 3.49 eV, as a mean over polarisations. Several states lie at each end, and the Kane energy is summed over those at one end. Another strong transition lies only 0.13 eV higher, and isn't counted.", "Some polarisation reaches 1 per μm at 2.49 eV, and at 3.36 eV all of them do, a spread of 0.87 eV. The first polarisation lies along b and the last nearly perpendicular to the ab plane, 90° apart.", "Up to 9 eV, the mean ε₂, smoothed by 0.1 eV, has peaks of 3.0 at 3.3 eV, 2.6 at 4.0 eV, 3.9 at 5.0 eV and 3.7 at 7.5 eV.", "The mean index rises by 0.3019 from 656 to 486 nm, for an Abbe number of 3.9, which doesn't count, since the crystal absorbs at or near those wavelengths.", "Sunlight (AM1.5G) offers 6.4 mA/cm² above the band gap of 2.49 eV, of which a film 500 nm thick on a mirror, with no reflection at its front, absorbs 6.2. With only the radiative loss of a perfect absorber with that gap, a film's efficiency would be 12.6%.", "Spin–orbit coupling, which is left out, narrows the least direct gap by 0.97 eV, and may move the onsets by as much. The absorption at 589 nm could then be much stronger. A solar cell's efficiency could be far from this one.", "The remaining notes are on the crystal's structure and ground state.", "The ground state's band edges weren't searched for again with spin–orbit coupling, so its gap with that may be too wide."]}, "run_times": {"this_property": ["HSE06 single point with band energies (74 atoms, 9 k-points, bands at 5 k-points): 43 s on 32 vCPUs (AMD EPYC).", "r²SCAN+rVV10 single point with independent-particle optics (74 atoms, 24 k-points, 12-point k-mesh for the optics, 362 bands, k·p interpolation between the k-points): 57 s on 16 vCPUs (AMD EPYC).", "r²SCAN+rVV10 single point with independent-particle optics (74 atoms, 24 k-points, 1 k-point for the optics, 101 empty bands): 46 s on 16 vCPUs (AMD EPYC).", "Together these used 50 vCPU-minutes."]}}